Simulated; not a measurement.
{"material": "GaN with Mg on 25% of the cation sites and Nb on 12.5% of the cation sites, stress-free", "series": ["GaN with 2n Mg on cation sites and n Nb on cation sites, in a cell of 48 formula units, stress-free: the number n changes", "GaN with 12 X on cation sites and 6 Nb on cation sites, in a cell of 48 formula units, stress-free: the element X changes", "GaN with 12 Mg on cation sites and 6 X on cation sites, in a cell of 48 formula units, stress-free: the element X changes"], "method": "Plane-wave PAW DFT in our DFT code, with static nuclei, in a neutral periodic cell of 48 formula units, Ga30Mg12Nb6N48. Structures were searched with the learned potential PET-MAD, which also proposed the steps, and relaxed on r²SCAN+rVV10's forces at the k-point (¼, ¼, ¼). Values in r²SCAN, PBEsol and LDA are each relaxed again in that functional, on its own lattice, and HSE06's are single points on the r²SCAN+rVV10 structures. Energies, gaps and charges are taken on four k-points that include Γ, after a search for lower electronic states, which also tries spin in the main method, and in the others if the gap is narrow. A gap is between the last filled and the first empty level there, a defect's included. The smooth cutoff is centred at 570 eV, or 510 eV in HSE06. The cell's size and c/a are free, and it keeps its hexagonal shape. The cations are in one fixed quasi-random arrangement. Coordinations are Hoppe's effective ones, with their weighted bond lengths. The dopants' and vacancies' sites aren't searched again in the reversed state, so it can differ in energy. Uniform reversal is a climbing elastic band on which the columns of atoms along c are held in step. The atoms are otherwise free. A barrier is its top over the starting state. That top wasn't tested for a second unstable direction, so a lower way may lie beside it. The polarisation is half the charge that a reversal moves along c, by Berry phases. Those phases, and the images' and the reversed state's energies, are at (¼, ¼, ¼). The steepest slope is the field along c at which the band's own path would run downhill throughout. Nothing is relaxed in a field, so it only estimates the intrinsic coercive field. Real films switch by nuclei and moving walls, at lower fields. The free path holds no atoms, and its barrier depends on the cell's size. It was searched with PET-MAD, on which its way between the saddles rests. The other methods have only the saddle that is highest in the main one.", "known_errors": ["The checks against measurements give mean differences, for r²SCAN+rVV10 unless another method is named. Our marks were set beforehand. A value's is in brackets, and changes between compositions or stresses have to be within 50% of their size, with 80% going the right way.", "The polarisation, against the remanent one of AlScN, AlBN, AlYN, AlGdN, GaScN and ZnMgO films: 7% off on 15 values (mark 10%); the changes are 37% off; 6 of 6 go the right way. This met our marks.", "The steepest slope of a uniform reversal's energy against its polarisation, in stress-free cells, against alloy films' coercive fields: 4.0 times as large on 9 values (mark 50%). This missed our marks. In clamped AlScN it's 6 times. Films switch by nuclei and moving walls.", "That slope's relative changes, against those of coercive fields: the changes are 39% off; 12 of 14 go the right way. This met our marks.", "Barriers have no measured values. Other dopants weren't checked, nor the effects of vacancies.", "VASP's r²SCAN+rVV10 differs by 1% on 6 barriers (of 228 meV per formula unit on average).", "In undoped crystals, on 24 barriers (of 409 meV per formula unit on average), the differences from the RPA are 3% for r²SCAN+rVV10, 4% for r²SCAN, 8% for PBEsol, 4% for LDA and 2% for HSE06.", "The free path is searched twice, the second time harder, and the lower sound one is kept. ", "Our DFT code warns that the Berry phases' mesh is coarse, but 2×2×4 k-points changed 7 polarisations by 0.2% at most.", "Another quasi-random arrangement of the dopants changed 12 uniform barriers by 4% on average, and 19 meV per formula unit at most."], "starting_state": {"r²SCAN+rVV10": {"a_A": 3.26, "c_A": 5.215, "c_over_a": 1.6, "mean_u": 0.3811, "least_and_most_buckling_of_a_column_A": [0.51, 0.72], "volume_per_cation_site_A3": 24.01, "by_element": {"Ga": {"coordination": 3.9, "bond_A": 1.951, "bader_charge_e": 1.64}, "Nb": {"coordination": 3.9, "bond_A": 1.951, "bader_charge_e": 2.36}, "Mg": {"coordination": 3.9, "bond_A": 2.048, "bader_charge_e": 1.7}, "N": {"coordination": 3.9, "bond_A": 1.974, "bader_charge_e": -1.75}}}, "gap_eV": {"r²SCAN+rVV10": 1.56, "HSE06": 2.38}}, "uniform_reversal": {"by the layered hexagonal structure": {"motion": "Each buckled layer flattens, and buckles the other way.", "barrier_meV_per_formula_unit": {"r²SCAN+rVV10": 206.4, "r²SCAN": 218.0, "PBEsol": 190.6, "LDA": 189.5, "HSE06": 215.5}, "polarisation_uC_per_cm2": {"r²SCAN+rVV10": 125.1, "r²SCAN": 124.8, "PBEsol": 124.8, "LDA": 127.0}, "steepest_slope_as_a_field_there_and_back_MV_per_cm": {"r²SCAN+rVV10": [22.0, 21.1], "r²SCAN": [23.3, 22.6], "PBEsol": [20.2, 19.7], "LDA": [20.2, 19.5]}, "reversed_state's_energy_meV_per_formula_unit": {"r²SCAN+rVV10": 1.4, "r²SCAN": 1.4, "PBEsol": 1.1, "LDA": 1.0}, "r²SCAN+rVV10": {"anions'_mean_travel_against_the_cations_A": 1.241, "effective_charge_of_an_anion_over_that_travel_e": -3.02, "images": {"charge_switched_uC_per_cm2": [0.0, 6.8, 16.6, 31.1, 53.3, 85.0, 124.9, 164.3, 196.1, 218.3, 233.2, 243.3, 250.3], "energy_meV_per_formula_unit": [0.0, 12.0, 43.6, 89.0, 140.5, 185.6, 205.9, 186.0, 140.6, 89.4, 44.9, 13.5, 1.4], "largest_force_left_eV_per_A": 0.08}}, "top": {"r²SCAN+rVV10": {"a_A": 3.416, "c_A": 4.519, "c_over_a": 1.323, "mean_u": 0.5004, "least_and_most_buckling_of_a_column_A": [-0.01, 0.0], "volume_per_cation_site_A3": 22.83, "by_element": {"Ga": {"coordination": 4.0, "bond_A": 1.987, "bader_charge_e": 1.69}, "Nb": {"coordination": 4.2, "bond_A": 1.998, "bader_charge_e": 2.39}, "Mg": {"coordination": 4.5, "bond_A": 2.097, "bader_charge_e": 1.71}, "N": {"coordination": 4.1, "bond_A": 2.012, "bader_charge_e": -1.78}}}, "gap_eV": {"r²SCAN+rVV10": 1.28, "HSE06": 1.97}}}}, "lowest_free_path_found": {"search": "PET-MAD relaxed 10 paths, towards 1 reversed state. The one that was kept, by its r²SCAN+rVV10 top, began as the route by the layered hexagonal structure, taken by single columns. It has 17 high summits in PET-MAD, of which r²SCAN+rVV10 refined 1.", "barrier_meV_per_formula_unit": {"r²SCAN+rVV10": 78.7, "r²SCAN": 74.2, "PBEsol": 73.5, "LDA": 78.2, "HSE06": 71.1}, "r²SCAN+rVV10": {"barrier_eV_per_cell": 3.78, "barrier_over_the_lowest_uniform_one": 0.38, "columns_at_the_top": {"under a fifth of the way": 8, "on their way": 1, "over four fifths of the way": 15}}, "top": {"r²SCAN+rVV10": {"a_A": 3.272, "c_A": 5.28, "c_over_a": 1.614, "mean_u": 0.5399, "least_and_most_buckling_of_a_column_A": [-0.7, 0.74], "volume_per_cation_site_A3": 24.48, "by_element": {"Ga": {"coordination": 3.8, "bond_A": 1.943, "bader_charge_e": 1.65}, "Nb": {"coordination": 3.9, "bond_A": 1.952, "bader_charge_e": 2.37}, "Mg": {"coordination": 3.9, "bond_A": 2.051, "bader_charge_e": 1.7}, "N": {"coordination": 3.8, "bond_A": 1.969, "bader_charge_e": -1.75}}}, "gap_eV": {"r²SCAN+rVV10": 1.71, "HSE06": 2.51}}}, "changes": {"from": "GaN, stress-free", "the barrier to uniform reversal by the layered hexagonal structure, in meV per formula unit": {"r²SCAN+rVV10": -283.8, "r²SCAN": -277.4, "PBEsol": -277.5, "LDA": -297.5, "HSE06": -274.2, "methods_agree_on_the_sign": "yes"}, "the barrier on the lowest free path found, in meV per formula unit": {"r²SCAN+rVV10": -47.5, "r²SCAN": -45.8, "PBEsol": -45.0, "LDA": -48.4, "HSE06": -45.3, "methods_agree_on_the_sign": "yes"}, "the polarisation that reverses by the layered hexagonal structure, in μC/cm²": {"r²SCAN+rVV10": -9.1, "r²SCAN": -8.7, "PBEsol": -8.9, "LDA": -9.6, "methods_agree_on_the_sign": "yes"}}, "r²SCAN+rVV10_structure_at_the_top_by_the_layered_hexagonal_structure": {"cell_A": [[10.247, 0.0, 0.0], [0.0, 11.832, 0.0], [0.0, 0.0, 9.039]], "fractional_positions": {"Ga": "0.9965 0.0066 0.9583; 0.1677 0.2548 0.9711; 0.9907 0.9998 0.4819; 0.1672 0.2535 0.4696; 0.9975 0.1699 0.7180; 0.1575 0.4201 0.7135; 0.9962 0.6638 0.1857; 0.1676 0.9222 0.1947; 0.9958 0.4982 0.4566; 0.9928 0.6624 0.7534; 0.1652 0.9221 0.7448; 0.3350 0.1640 0.2138; 0.5048 0.4118 0.2234; 0.5052 0.2474 0.4636; 0.3370 0.4938 0.9706; 0.5051 0.7489 0.9631; 0.5004 0.9224 0.2271; 0.5054 0.9192 0.7130; 0.8301 0.2534 0.9622; 0.6648 0.1613 0.2030; 0.6695 0.0026 0.4704; 0.8266 0.2510 0.4790; 0.6701 0.1622 0.7379; 0.8394 0.4195 0.7256; 0.6646 0.4969 0.9556; 0.8300 0.9164 0.2026; 0.6721 0.4931 0.4850; 0.8333 0.7552 0.4768; 0.6758 0.6646 0.7178; 0.8307 0.9180 0.7373", "Nb": "0.9986 0.1628 0.2240; 0.1520 0.7569 0.4705; 0.3339 0.1657 0.7269; 0.3356 0.6662 0.2219; 0.3345 0.6648 0.7191; 0.6728 0.6602 0.2240", "Mg": "0.1661 0.4186 0.2253; 0.0013 0.4950 0.9802; 0.1637 0.7538 0.9699; 0.3377 0.9976 0.9750; 0.5016 0.2527 0.9791; 0.3322 0.0024 0.4648; 0.5048 0.4127 0.7176; 0.3350 0.4912 0.4704; 0.5084 0.7549 0.4766; 0.6650 0.9978 0.9700; 0.8351 0.4146 0.2155; 0.8312 0.7535 0.9620", "N": "0.0002 0.9983 0.2235; 0.1677 0.2423 0.2206; 0.9985 0.1662 0.4673; 0.1589 0.4131 0.4770; 0.9992 0.0036 0.7193; 0.1612 0.2512 0.7195; 0.0006 0.1724 0.9758; 0.1766 0.4150 0.9618; 0.0003 0.5098 0.2301; 0.1666 0.7528 0.2242; 0.9960 0.6722 0.4711; 0.1511 0.9171 0.4707; 0.9986 0.5055 0.7073; 0.1661 0.7521 0.7157; 0.9999 0.6662 0.9684; 0.1569 0.9243 0.9691; 0.3322 0.9996 0.2217; 0.4984 0.2448 0.2219; 0.3315 0.1770 0.4806; 0.5111 0.4113 0.4627; 0.3316 0.9990 0.7180; 0.5014 0.2378 0.7201; 0.3251 0.1699 0.9592; 0.5004 0.4234 0.9789; 0.3422 0.5070 0.2263; 0.5002 0.7503 0.2273; 0.3244 0.6734 0.4702; 0.5080 0.9225 0.4777; 0.3284 0.5058 0.7145; 0.5045 0.7414 0.7152; 0.3381 0.6636 0.9710; 0.4996 0.9041 0.9628; 0.6654 0.9977 0.2231; 0.8338 0.2386 0.2230; 0.6687 0.1664 0.4704; 0.8334 0.4126 0.4741; 0.6709 0.9995 0.7175; 0.8352 0.2498 0.7189; 0.6744 0.1698 0.9708; 0.8263 0.4139 0.9665; 0.6644 0.5022 0.2215; 0.8361 0.7489 0.2221; 0.6762 0.6613 0.4620; 0.8329 0.9173 0.4645; 0.6755 0.5046 0.7199; 0.8338 0.7527 0.7176; 0.6602 0.6622 0.9809; 0.8426 0.9229 0.9750"}}, "run_times": ["one route's r²SCAN+rVV10 relaxations and elastic bands in our DFT code, with starts and steps from PET-MAD (96 atoms): 607 s on 8 vCPUs (AMD EPYC).", "a search for paths with PET-MAD, and its r²SCAN+rVV10 saddles in our DFT code, 2 runs (96 atoms): 2,197 to 6,281 s each on 16 vCPUs (AMD EPYC, Intel Xeon).", "r²SCAN+rVV10 single points in our DFT code, with a search for lower electronic states and Bader charges (96 atoms): 1,150 s on 8 vCPUs (Intel Xeon).", "the phases, bands and saddle relaxed again in r²SCAN, in our DFT code, with steps from PET-MAD (96 atoms): 1,404 s on 8 vCPUs (Intel Xeon).", "r²SCAN single points in our DFT code, with a search for lower electronic states (96 atoms): 1,174 s on 8 vCPUs (Intel Xeon).", "the phases, bands and saddle relaxed again in PBEsol, in our DFT code, with steps from PET-MAD (96 atoms): 1,446 s on 8 vCPUs (Intel Xeon).", "PBEsol single points in our DFT code, with a search for lower electronic states (96 atoms): 148 s on 8 vCPUs (Intel Xeon).", "the phases, bands and saddle relaxed again in LDA, in our DFT code, with steps from PET-MAD (96 atoms): 419 s on 8 vCPUs (AMD EPYC).", "LDA single points in our DFT code, with a search for lower electronic states (96 atoms): 80 s on 8 vCPUs (AMD EPYC).", "HSE06 single points in our DFT code, with a search for lower electronic states (96 atoms): 4,329 s on 16 vCPUs (AMD EPYC).", "r²SCAN+rVV10 single points in our DFT code, with a search for lower electronic states and Berry phases (96 atoms): 616 s on 8 vCPUs (Intel Xeon).", "r²SCAN single points in our DFT code, with a search for lower electronic states and Berry phases (96 atoms): 802 s on 8 vCPUs (Intel Xeon).", "PBEsol single points in our DFT code, with a search for lower electronic states and Berry phases (96 atoms): 372 s on 8 vCPUs (Intel Xeon).", "LDA single points in our DFT code, with a search for lower electronic states and Berry phases (96 atoms): 118 s on 8 vCPUs (AMD EPYC)."]}